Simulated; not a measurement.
{"property": "capture of carriers at a defect's level", "host": "zinc-blende InP", "formula": "InP", "space_group": "F-43m", "defect": "an interstitial P", "symbol": "P_i", "level": "(+1/0)", "series": ["Capture at the levels of P_i in zinc-blende InP", "Capture at the (+1/0) level of P_i in zinc-blende InP, alone and with a neighbouring defect", "Capture at the (+1/0) level of interstitials in zinc-blende InP", "Capture at the (+1/0) level of interstitial P, in several hosts"], "method": "Every value is calculated by DFT, and not measured, in our plane-wave PAW DFT code. Each is under its method's name: the screened hybrid HSE06; DD-r²SCAN, which is r²SCAN with a share of 1/ε∞ = 0.103 of unscreened exact exchange; the middle-range hybrid HISS; or plain r²SCAN, whose gap is too narrow. The cell has 216 sites, on r²SCAN's lattice, with one mean-value k-point and smooth cutoffs centred on 300 eV (HSE06 and HISS) and 360 eV (DD-r²SCAN and r²SCAN). Each charge's start came from a search of many sites, shapes and spins in r²SCAN and HSE06. HSE06 relaxed those starts. To find two states that a downhill path joins, one charge's structure is then given the other charge and relaxed. Each method relaxed both states at those spins, and followed each along the line through the minima, with closed shells kept unpolarised. Lower electronic states were searched for at both minima's structures, and not at the other points. The points take a looser SCF tolerance than the default, which moved a test's energy by under 0.2 meV. Where the carrier leaves its orbital on the defect, the difference of the two curves is extended as a straight line. Levels have Kumagai and Oba's correction (Phys. Rev. B 89, 195205), and count from that method's own band edges. The ions beyond the cell are added, as a second vibration that a point charge displaces, to the relaxation energies, Huang–Rhys factors, light, barriers and cross-sections. Cross-sections follow Alkauskas, Yan and Van de Walle (Phys. Rev. B 90, 075202), on each method's anharmonic curves. All take HSE06's electron–phonon coupling with the bands within 26 meV of the edge, uncorrected for the cell's charge, and a point charge's Sommerfeld factor at HSE06's harmonic mean mass. That analysis is by our own code. There is no spin–orbit coupling, dispersion term, vibrational entropy or narrowing of the gap by vibrations.", "lab_check": {"result": "This kind missed most of the marks that were set before it was compared with measurements. Only its levels passed. The figures are HSE06's, mostly for Si, Ge and GaN, and no gate oxide or silicon nitride was checked.", "levels": "Passed in HSE06 and DD-r²SCAN, and missed in the other two. 55 of 57 were found, and missed by 0.13 eV on average (10% of the gap), and by up to 0.67. DD-r²SCAN's missed by 0.13, HISS's by 0.18 and r²SCAN's by 0.28. Differences within a host missed by 0.14 eV, which is 90% of their mean size, though those over 0.2 eV had the right sign in 93% of pairs. The only three in oxides (Ga₂O₃ and ZnO) were all about 0.4 eV too shallow (34 to 71% of their depth). HSE06's gaps of GaN and AlN are 8% too narrow, and the other hybrids' 5 to 16% too wide. Oxides' gaps may be further off.", "relaxation_energies": "Missed. 20 were too large by 0.17 eV on average (53% of the measured mean), as an offset and not a factor, and the other hybrids' were larger still. In GaN about 0.07 eV of that comes from how the measured ones are defined. Changes within a host were good to 28%, and those over 0.1 eV had the right sign in 96% of pairs. Ten phonon energies were 37% too low, largely as they leave out the ions beyond the cell.", "light": "Missed. All 16 energies were too low, by 0.45 eV on average (17%; DD-r²SCAN's missed by 12% and HISS's by 11%) and by up to 1.3 in ZnO, though changes over 0.2 eV within a host all had the right sign. Ten widths in GaN were within 11% on average, but their order was unreliable.", "cross_sections": "Missed badly. 30 of 44 got a value. The 16 that release under three times their relaxation energy were off by a median factor of 10, and by up to 10⁵. The other 14 were off by a median factor of about 6,000, and by up to 10¹⁰ or more, nearly all too low, as were all 7 at attractive centres.", "barriers": "Missed. The cross-sections' own had a value for only 11, which missed by 0.02 eV on average, or as much as their size. Of the 16 classical barriers on the curves, 8 were under 0.1 eV, and the rest were 0.12 to 2.3 eV. So a high barrier or a small cross-section here doesn't show that the real capture is slow."}, "known_error": "A random sample, of 69 levels of 25 defects, was repeated in HSE06 in a cell about twice as large, at one k-point. In gaps over 2 eV the levels moved by 0.3% of the gap on average, the relaxation energies by 1.5% of their mean and the barriers by 5% of theirs. In narrower gaps those were 1.3%, 7% and 27%, the last mostly in a few cases. Cross-sections typically moved under twofold, but at worst by over 10⁵ (in Ge). By the later, fuller set of those repeats, about one in nine distances between the minima, and one in seven Huang–Rhys factors, moved by 10% or more. Searching 26 crossings in all coordinates changed their barriers by about 20% of their mean, and lowered 5 by over 0.1 eV. In a small cell, VASP's HSE06 repeated 172 sums of the two relaxation energies to 0.3% of their mean in the wider gaps, and to 0.5% in the narrower. In one more it ended in another electronic state, and was 55% higher. A barrier that rests on an extended curve is rough. Searching 47 defects again, with three times the random moves, found a state that was over 0.1 eV lower at 5 of their 154 stable charges (3%), all in oxides.", "definitions": "Q is the mass-weighted distance along the straight line from the higher charge's minimum (x = 0) to the lower's (x = 1). A charge's relaxation energy is its energy at the other's structure above its own minimum. Its phonon energy is from the cell's curvature along Q about that minimum, and its Huang–Rhys factor counts the phonons in its relaxation. A barrier on the curves is the least classical energy at which the two states meet, with the carrier at its band's edge. Tunnelling or a crossing off the line can make a real activation energy far lower, and a repulsive centre's field adds to it. Marcus's is (released − λ)²/4λ, for the mean relaxation energy λ, where the two are within twofold. A capture is inverted if it releases more than the final charge's relaxation energy. Light's energies are vertical ones, between the level and that band's edge. They're given where they lie in the gap and both charges keep the carrier on the defect, and don't show that it glows. A width is at half height, for a Gaussian. It takes one vibration along the line for all those in the cell, and so is narrower than they would give wherever soft and stiff ones both take part. A cross-section is for direct capture by many phonons alone, into one final structure, and is the coefficient over √(3kT/m), with the density-of-states mass. It leaves out capture through excited or hydrogen-like states, other vibrations, Auger capture and light, so a real one can be far larger. The carrier is taken to be in its band, though many oxides trap holes by themselves. A host's atom between the sites, with an empty site beside it, has sometimes just swung aside by about 1 Å, with its bonds whole. A small v is a vacancy.", "notes_with_values_in_HSE06_unless_they_name_another_method": ["Some of these results are doubtful; see the notes after them."], "band_gap_eV": {"HSE06": 1.35, "DD-r²SCAN": 1.48, "HISS": 1.73, "r²SCAN": 1.03}, "level_above_valence_band_eV": {"HSE06": 0.98, "DD-r²SCAN": 0.95, "HISS": 1.08, "r²SCAN": 0.73}, "distance_between_the_minima_u½Å": {"HSE06": 15.53, "DD-r²SCAN": 15.61, "HISS": 15.18, "r²SCAN": 15.77}, "longest_move_of_an_atom_Å": {"HSE06": 1.27, "DD-r²SCAN": 1.27, "HISS": 1.22, "r²SCAN": 1.28}, "part_of_each_relaxation_energy_from_ions_beyond_the_cell_eV": 0.03, "states": [{"charge": 1, "net_spin_μB": 0, "structure_in_HSE06": "One P lies between the sites, with 2 P at 2.23 Å and 1 In at 2.43 Å. One In lies between the sites, with 3 P at 2.43 to 2.46 Å. A 4-fold site of In is empty, 1.51 Å from the P and 1.05 Å from the In. Those two atoms are 2.43 Å apart.", "relaxation_energy_eV": {"HSE06": 0.8, "DD-r²SCAN": 0.79, "HISS": 0.85, "r²SCAN": 0.74}, "phonon_energy_meV": {"HSE06": 14, "DD-r²SCAN": 14, "HISS": 15, "r²SCAN": 14}, "Huang_Rhys_factor": {"HSE06": 56.0, "DD-r²SCAN": 55.0, "HISS": 57.0, "r²SCAN": 53.0}}, {"charge": 0, "net_spin_μB": 1, "structure_in_HSE06": "One P lies between the sites, with 1 P at 2.13 Å and 3 In at 2.45 to 2.95 Å. Of the host's other atoms, these have drawn apart: P–In from 2.56 to 3.92 Å.", "relaxation_is_a_rough_one_from_an_extended_curve_in": "HSE06, DD-r²SCAN, HISS and r²SCAN", "relaxation_energy_eV": {"HSE06": 0.98, "DD-r²SCAN": 1.01, "HISS": 1.17, "r²SCAN": 0.96}, "phonon_energy_meV": {"HSE06": 13, "DD-r²SCAN": 13, "HISS": 13, "r²SCAN": 12}, "Huang_Rhys_factor": {"HSE06": 76.0, "DD-r²SCAN": 78.0, "HISS": 85.0, "r²SCAN": 77.0}}], "electron_capture": {"reaction": "P_i(+1) + e⁻ → P_i(0)", "centre": "attractive", "energy_released_eV": {"HSE06": 0.37, "DD-r²SCAN": 0.53, "HISS": 0.65, "r²SCAN": 0.3}, "barrier_rests_on_an_extended_curve_in": "DD-r²SCAN, HISS and r²SCAN", "barrier_on_the_curves_eV": {"HSE06": 0.3, "DD-r²SCAN": 0.18, "HISS": 0.18, "r²SCAN": 0.3}, "Marcus's_barrier_eV": {"HSE06": 0.08, "DD-r²SCAN": 0.04, "HISS": 0.03, "r²SCAN": 0.09}, "absorbed_light_that_frees_the_carrier_eV": {"HSE06": 1.17, "DD-r²SCAN": 1.32, "HISS": 1.5}, "no_cross_section": "No usable electron–phonon coupling was obtained."}, "hole_capture": {"reaction": "P_i(0) + h⁺ → P_i(+1)", "centre": "neutral", "energy_released_eV": {"HSE06": 0.98, "DD-r²SCAN": 0.95, "HISS": 1.08, "r²SCAN": 0.73}, "barrier_on_the_curves_eV": {"HSE06": "not found, as the level stops moving", "DD-r²SCAN": "not found, as the level stops moving", "HISS": "not found, as the level stops moving", "r²SCAN": 0.0}, "Marcus's_barrier_eV": {"HSE06": 0.0, "DD-r²SCAN": 0.0, "HISS": 0.0, "r²SCAN": 0.0}, "emitted_light_eV": {"HSE06": 0.18, "DD-r²SCAN": 0.16, "HISS": 0.22}, "no_cross_section": "No usable electron–phonon coupling was obtained."}, "agreement_between_methods": {"the_level_lies": {"in the gap's upper half": "HSE06, DD-r²SCAN, HISS and r²SCAN"}, "the_electron's_capture_is": {"not inverted": "HSE06, DD-r²SCAN, HISS and r²SCAN"}, "the_hole's_capture_is": {"inverted": "HSE06, DD-r²SCAN and HISS", "not inverted": "r²SCAN"}, "range_of_λ_among_the_hybrids_as_percent_of_its_mean": 13}, "atoms_in_HSE06": {"orbital_that_takes_the_carrier": "By Löwdin's projections at x = 0.5 and one k-point, which can make like atoms differ, it has 38% on P1 (mostly p), 16% on P3 (mostly p) and 14% on P2 (mostly p), and 5% on the half of the atoms that is furthest from the defect.", "bonds_and_near_distances_that_change_most_Å_from_+1_to_0": ["In6–P1 4.091 → 2.946", "P3–P1 2.231 → 3.087", "P3–In1 3.451 → 2.600", "In2–P1 3.150 → 2.947", "In5–P3 2.686 → 2.503", "In4–P2 2.686 → 2.521"], "columns": "atom | place at x = 0, in Å from the defect's middle | move to x = 1, in Å | moments at x = 0 and 1, in μB | Bader charges likewise", "nearest_atoms": ["In1 | -0.16 1.12 -0.16 | 0.20 -0.73 -0.30 | 0.00 0.03 | 0.90 0.92", "P1 | 0.38 -1.19 0.38 | -1.10 -0.62 -0.07 | 0.00 0.47 | -0.34 -0.48", "P2 | -1.64 -1.69 1.20 | -0.60 -0.17 0.60 | 0.00 0.17 | -0.72 -0.71", "P3 | 1.20 -1.68 -1.64 | 0.23 0.37 -0.21 | 0.00 0.01 | -0.72 -0.97", "P4 | -1.82 1.79 -1.82 | 0.13 -0.13 0.05 | 0.00 0.01 | -0.95 -0.98", "P5 | 1.46 2.00 1.46 | -0.12 -0.34 -0.19 | 0.00 0.01 | -0.95 -0.97", "In2 | -0.20 -3.06 2.85 | 0.01 0.00 0.07 | 0.00 0.04 | 1.00 1.02", "In3 | 2.85 -3.06 -0.20 | -0.14 0.23 -0.03 | 0.00 0.01 | 1.00 1.00", "In4 | -3.07 0.08 2.64 | -0.21 0.11 0.21 | 0.00 0.01 | 0.97 0.96", "In5 | 2.64 0.08 -3.07 | 0.23 0.05 -0.23 | 0.00 0.00 | 0.97 0.97", "In6 | -3.23 -3.02 -0.30 | -0.11 -0.05 0.06 | 0.00 0.04 | 0.98 1.02"]}, "curves_in_HSE06": {"columns": "x | Q in u½Å | the cell's energy in eV above its own minimum, of P_i(+1) | of P_i(0). Brackets mark a point that the curve leaves out, as one charge's electrons are changing their state there or before it, and a dash one that wasn't obtained.", "points": ["-0.65 | -10.07 | 2.582 | (3.180)", "-0.47 | -7.36 | 1.395 | (2.135)", "-0.31 | -4.85 | 0.604 | (1.387)", "-0.16 | -2.49 | 0.156 | (0.951)", "0.00 | 0.00 | 0.000 | (0.770)", "0.10 | 1.55 | 0.056 | (0.727)", "0.20 | 3.11 | 0.210 | 0.678", "0.30 | 4.66 | 0.432 | 0.638", "0.40 | 6.21 | 0.679 | 0.606", "0.50 | 7.76 | 0.891 | 0.555", "0.60 | 9.32 | 1.013 | 0.455", "0.70 | 10.87 | 1.021 | 0.308", "0.80 | 12.42 | 0.941 | 0.156", "0.90 | 13.97 | 0.837 | 0.043", "1.00 | 15.53 | 0.772 | 0.000", "1.18 | 18.39 | 0.908 | 0.182", "1.33 | 20.62 | 1.351 | 0.637", "1.47 | 22.79 | 2.180 | 1.445", "1.60 | 24.82 | (3.432) | 2.660"]}, "host_crystal": {"primitive_cell_Å": ["2.9534 -2.9534 0.0000", "-2.9534 0.0000 -2.9533", "2.9534 2.9534 0.0000"], "supercell_matrix": [[-3, -6, -3], [-3, 0, 3], [-3, 0, -3]], "nearest_image_Å": 17.7, "means_over_directions_in_r²SCAN": {"optical_permittivity": 9.74, "static_permittivity": 12.7, "mean_longitudinal_optical_phonon_meV": 42}, "masses_of_one_band_and_valley_in_HSE06": {"electron": {"density_of_states": 0.081, "harmonic_mean": 0.081}, "hole": {"density_of_states": 0.68, "harmonic_mean": 0.17}}}, "notes_on_the_results": {"notes_with_values_in_HSE06_unless_they_name_another_method": ["At the other charge's structure P_i(+1) has a lower electronic state than the one whose values are given: by 0.07 eV in DD-r²SCAN (net spin 0 μB), 0.06 eV in HISS (net spin 0 μB) and 0.05 eV in r²SCAN (net spin 0 μB).", "In HSE06, DD-r²SCAN and HISS the level stops moving along the line before it reaches the valence band. An excited state, which an extended curve may follow, or other motions could still take it there, so this doesn't show that holes are captured slowly.", "In HSE06, DD-r²SCAN, HISS and r²SCAN a curve has a hump between the minima, so the straight line is a poor path, and its barriers, phonon energies and cross-sections may be far off.", "In this host bonds that should be equal can come out slightly unequal. "]}, "run_times": ["HSE06 relaxation and search for lower electronic states in our DFT code, 3 runs (217 atoms): 27 to 59 s each on one H100.", "HSE06 in our DFT code: both charges' relaxations, the points of both curves, and the searches for lower electronic states (217 atoms): 417 s on one H100.", "HSE06 relaxation of the perfect supercell, and band edges in the primitive cell, in our DFT code (216 atoms): 16 s on one H200.", "DD-r²SCAN in our DFT code: both charges' relaxations, the points of both curves, and the searches for lower electronic states (217 atoms): 537 s on one H100.", "DD-r²SCAN relaxation of the perfect supercell, and band edges in the primitive cell, in our DFT code (216 atoms): 21 s on one H200.", "HISS in our DFT code: both charges' relaxations, the points of both curves, and the searches for lower electronic states (217 atoms): 445 s on one H100.", "HISS relaxation of the perfect supercell, and band edges in the primitive cell, in our DFT code (216 atoms): 27 s on one H200.", "r²SCAN in our DFT code: both charges' relaxations, the points of both curves, and the searches for lower electronic states (217 atoms): 3,527 s on 32 vCPUs (AMD EPYC 9755).", "r²SCAN relaxation of the perfect supercell, and band edges in the primitive cell, in our DFT code (216 atoms): 27 s on 32 vCPUs (AMD EPYC)."]}